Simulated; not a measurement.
{"formula": "Nb7Mo5", "space_group": "Cmmm", "property": "relaxed structure and formation energy", "method": {"name": "r²SCAN", "program": "dft", "known_error": "On alloys and other crystals with few anions or none in our tests, it missed measured formation enthalpies by 0.05 eV per atom and volumes by 1.5% on average. Its competing phases and elements may have used any of our builds. Put on one zero, their energies agreed within 0.13 meV per atom in nine of ten, but about one magnetic run in fifty ended in another state."}, "notes": ["A learned potential took the relaxation's first steps, and DFT finished it. No distortion of lower symmetry was looked for, except any that an order of spins or orbitals brings, so the crystal may be unstable against one.", "The hull is built from a list of measured and predicted phases of these elements, in the same method. Most of those were relaxed by a learned potential and then loosely by DFT, which in a few left the potential's cell as it was.", "In our tests the cohesive energies of 22 transition metals missed by 0.4 eV per atom on average, and a compound carries its elements' errors in proportion.", "The states at the Fermi level are averaged over about 0.1 eV.", "A label such as Nb1 counts that element's sites, in the structure's order.", "The formation energy is relative to bcc Nb and bcc Mo.", "Our list of phases has no other structure of this formula, so none was compared."], "values": {"formation_energy_eV_per_atom": -0.08, "energy_above_hull_meV_per_atom": 39, "cohesive_energy_eV_per_atom": 6.18, "band_gap_eV": 0.0, "states_at_fermi_level_per_eV_per_atom": 0.7, "unenhanced_sommerfeld_coefficient_mJ_per_K2_per_mol_of_atoms": 1.65, "density_g_per_cm3": 9.26, "volume_Å3_per_atom": 16.9, "magnetic_order": "none", "dimensions_of_bonding": 3, "is_polar": false, "nearest_neighbours_Å": {"Nb–Mo": 2.76, "Mo–Mo": 2.78, "Nb–Nb": 2.84}, "neighbours": {"Nb1": "12 Nb (8 at 2.84, 2 at 3.22 and 2 at 3.31 Å) and 2 Mo at 3.24 Å", "Nb2": "7 Mo (4 at 2.76, 1 at 3.13 and 2 at 3.24 Å) and 7 Nb (4 at 2.86, 2 at 3.22 and 1 at 3.31 Å)", "Nb3": "5 Mo (2 at 2.78, 2 at 2.79 and 1 at 3.23 Å) and 9 Nb at 2.84 to 3.34 Å", "Mo1": "10 Nb (8 at 2.78 and 2 at 3.24 Å) and 4 Mo (2 at 3.22 and 2 at 3.28 Å)", "Mo2": "6 Nb (4 at 2.76 and 2 at 3.23 Å) and 8 Mo (4 at 2.78, 2 at 3.22 and 2 at 3.24 Å)", "Mo3": "7 Mo (4 at 2.78, 2 at 3.22 and 1 at 3.28 Å) and 7 Nb (4 at 2.79, 1 at 3.13 and 2 at 3.24 Å)"}, "lowest_mixture_of_other_formulas": [{"formula": "Nb3Mo2", "space_group": "I4/mmm", "share_of_atoms": 0.625, "formation_energy_eV_per_atom": -0.117, "structure_is_from": "Alexandria"}, {"formula": "Nb5Mo4", "space_group": "P-3m1", "share_of_atoms": 0.375, "formation_energy_eV_per_atom": -0.125, "structure_is_by_analogy": true}], "energy_above_that_mixture_meV_per_atom": 39}, "structure": {"cell": {"a": 6.481, "b": 19.431, "c": 3.22}, "sites": [["Nb", "2a", 0, 0, 0], ["Nb", "4i", 0, 0.1703, 0], ["Nb", "8q", 0.2425, 0.4161, 0.5], ["Mo", "2b", 0.5, 0, 0], ["Mo", "4f", 0.25, 0.25, 0.5], ["Mo", "4i", 0, 0.3312, 0]], "relaxed_in": "r²SCAN", "before_relaxation": {"source": "a calculated one from the Alexandria database", "space_group": "Cmmm", "cell": {"a": 6.517, "b": 19.504, "c": 3.229}, "sites": [["Nb", "2a", 0, 0, 0], ["Nb", "4i", 0, 0.17, 0], ["Nb", "8q", 0.2427, 0.416, 0.5], ["Mo", "2b", 0.5, 0, 0], ["Mo", "4f", 0.25, 0.25, 0.5], ["Mo", "4i", 0, 0.3311, 0]]}}, "notes_on_the_results": {"notes": ["The relaxed crystal is itself among the listed phases, one from Alexandria.", "No lower state came from starting with parallel or opposed spins."]}, "run_times": {"relaxation_and_ground_state": ["The learned potential PET-MAD, first guess at the structure, which DFT may not use (12 atoms): 14 s on 4 vCPUs (AMD EPYC).", "r²SCAN single point, 10 runs (12 atoms): from 15 s (168 k-points, light settings) to 73 s (168 k-points, spin-polarised, light settings) on 4 vCPUs, summing to 5.2 min.", "r²SCAN single point, 3 runs (spin-polarised, light settings): from 10 s (12 atoms, 168 k-points) to 18 s (24 atoms, 96 k-points) on 16 vCPUs, summing to 44 s.", "r²SCAN relaxation (12 atoms, 192 k-points, 7 steps): 33 s on 4 vCPUs (AMD EPYC).", "r²SCAN relaxation (12 atoms, 432 k-points, 5 steps): 28 s on 16 vCPUs (Intel Xeon).", "r²SCAN single point with band energies (12 atoms, 216 k-points, bands at 204 k-points): 65 s on 4 vCPUs (Intel Xeon Platinum 8488C).", "Together these used 47 vCPU-minutes."]}}